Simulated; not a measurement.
{"formula": "Y3ReO8", "space_group": "P2_1/c", "property": "band gap", "method": {"name": "HSE06, without phonons or spin–orbit coupling, but for the values that name the coupling", "program": "dft", "known_error": "In our tests on 25 oxides of early transition metals to which it gave 2 to 4 eV, HSE06 missed the measured gap, mostly an edge of absorption, by 0.4 eV on average, and was usually too wide."}, "notes": ["The change that spin–orbit coupling makes to the gap is from HSE06 made self-consistent with it.", "Coordinates of k are in the reciprocal axes of the conventional cell."], "caution": "The crystal's structure or ground state is in some doubt; see the notes after the results.", "values": {"band_gap_eV": 3.02, "gap_type": "indirect", "valence_top_at": "Γ", "conduction_bottom_at": "zone-boundary point k = (0.5, 0, 0)", "least_direct_gap_eV": 3.08, "least_direct_gap_at": "Γ", "band_gap_with_spin_orbit_eV": 2.96, "gap_type_with_spin_orbit": "direct, or nearly so", "least_direct_gap_with_spin_orbit_eV": 2.96}, "structure": {"cell": {"a": 7.203, "b": 5.998, "c": 14.389, "beta": 111.35}, "sites": [["Y", "4e", 0.1069, 0.1893, 0.1667], ["Y", "4e", 0.3385, 0.7003, 0.0548], ["Y", "4e", 0.4054, 0.7421, 0.2981], ["Re", "4e", 0.179, 0.2452, 0.41], ["O", "4e", 0.0241, 0.1978, 0.9805], ["O", "4e", 0.0324, 0.7039, 0.7132], ["O", "4e", 0.121, 0.553, 0.9113], ["O", "4e", 0.2512, 0.5443, 0.4043], ["O", "4e", 0.312, 0.0281, 0.673], ["O", "4e", 0.3323, 0.1474, 0.33], ["O", "4e", 0.3521, 0.5282, 0.6576], ["O", "4e", 0.4147, 0.195, 0.5197]], "relaxed_in": "r²SCAN", "starting_structure": "a measured one from the Crystallography Open Database"}, "ground_state": {"method": "r²SCAN", "program": "dft", "energy_above_hull_meV_per_atom": 0, "band_gap_eV": 2.11, "band_gap_with_spin_orbit_eV": 2.06, "magnetic_order": "none"}, "notes_on_the_results": {"notes": ["The remaining notes are on the crystal's structure and ground state.", "Learned potentials relaxed some other structures of this formula and put them higher, and DFT didn't calculate them, so one may still be lower."]}, "run_times": {"this_property": ["HSE06 single point with band energies (48 atoms, 18 k-points, bands at 7 k-points): 54 s on 32 vCPUs (AMD EPYC).", "HSE06 single point with band energies (48 atoms, 9 k-points, bands at 1 k-point): 31 s on 16 vCPUs (AMD EPYC).", "HSE06+SOC single point with band energies (48 atoms, 9 k-points, bands at 1 k-point): 2.1 min on 32 vCPUs (AMD EPYC).", "Together these used 1.7 vCPU-hours."]}}